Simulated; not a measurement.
{"formula": "WFe4Ru", "space_group": "F-43m", "property": "magnetocrystalline anisotropy and orbital moments", "method": {"name": "r²SCAN with spin–orbit coupling, by second variation with a local stand-in for r²SCAN's exchange–correlation kernel in the spins' response", "program": "dft", "known_error": "We haven't tested its orbital moments against measurements."}, "notes": ["Orbital moments are means over a site's atoms, within atomic spheres, in second variation, and positive where parallel to the atom's spin.", "The finest k-mesh has 512 points, with 54 empty bands and a smearing of 0.1 eV.", "The remaining notes are on the crystal's structure and ground state.", "r²SCAN puts the magnetic metals Cr, Fe and Co too low in energy beside many of their compounds, so one that has been made can seem unstable, most of all where that element is among its competing phases.", "The magnetic orders were compared without spin–orbit coupling, which is strong on Ru, and can change which is lowest.", "r²SCAN can give a metal moments that are too large, or that the real one lacks, and can choose the wrong order."], "structure": {"cell": {"a": 6.696}, "sites": [["W", "4a", 0, 0, 0], ["Fe", "16e", 0.625, 0.625, 0.625], ["Ru", "4c", 0.25, 0.25, 0.25]], "relaxed_in": "r²SCAN", "starting_structure": "a calculated one from the Alexandria database"}, "values": {"anisotropy_constant_MJ_per_m3": null, "spin_magnetisation_T": 1.54, "orbital_moments_μB": {"spins along a": {"W": -0.059, "Fe": 0.098, "Ru": 0.079}}}, "ground_state": {"method": "r²SCAN", "program": "dft", "energy_above_hull_meV_per_atom": 144, "magnetic_order": "ferrimagnetic"}, "notes_on_the_results": {"notes": ["Spin–orbit coupling is added to the collinear state by second variation. In r²SCAN the spin moments within atomic spheres are W −0.61, Fe 2.55, Ru 0.82 μB.", "The crystal and its order are cubic, so to second order in the coupling no direction is favoured. The fourth-order constant that is left isn't calculated. In a metal it is usually some hundredths of a MJ/m³, but can be much more where an atom has a large orbital moment."]}, "run_times": {"this_property": ["r²SCAN single point with force-theorem magnetic anisotropy (6 atoms, 8×8×8 k-mesh, spin-polarised): 37 s on 4 vCPUs (Intel Xeon)."]}}